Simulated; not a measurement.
{"formula": "VAu2", "space_group": "C2/m", "property": "relaxed structure and ground state", "method": {"name": "PBE0", "program": "dft", "in_general": "The crystal is relaxed with density functional theory in a plane-wave PAW code, using PBE0, a hybrid functional with a quarter of exact exchange, with spin. DFT starts from a learned potential's guess (PET-MAD or PET-OMat) where that lies near the starting structure, and from the starting structure too where the guess goes far. A few collinear magnetic orders are tried wherever a moment survives, and the relaxation keeps the starting symmetry unless such an order lowers it. All this is at 0 K, for perfectly ordered crystals, without zero-point energy, spin–orbit coupling, a Hubbard U or long-range dispersion forces. Here r²SCAN relaxes each crystal first and searches its magnetic orders. PBE0 then relaxes it again on a coarser k-mesh, and its energy is corrected to the usual mesh by the change that r²SCAN shows between the two. In HSE06, where we tested it, that leaves an error of about 2 meV per atom in an insulator, and up to 20 in a metal. Where both functionals give a crystal no moments and a gap of over 0.15 eV, and r²SCAN shows that the coarser mesh displaces its structure, that is corrected in the same way.", "caveats": ["In a magnetic alloy or element, PBE0 has several states of the d orbitals, and one of lower symmetry may lie below this one. In our tests in HSE06 one did in four of eight such metals, by 0.04 to 0.21 eV per atom. Opposed spins can themselves lower the symmetry and reach such a state, so the difference between the two orders may be off by as much.", "It is sometimes given in Amm2, a subgroup of this structure's Cmcm."]}, "notes": ["In a magnetic alloy or element, PBE0 has several states of the d orbitals, and one of lower symmetry may lie below this one. In our tests in HSE06 one did in four of eight such metals, by 0.04 to 0.21 eV per atom. Opposed spins can themselves lower the symmetry and reach such a state, so the difference between the two orders may be off by as much.", "PBE0 began from r²SCAN's result, and ran on a coarser k-mesh. Its energy is corrected to the usual mesh by the change that r²SCAN shows between the two, which in a metal leaves it uncertain by 5 to 20 meV per atom."], "values": {"volume_Å3_per_atom": 17.05, "density_g_per_cm3": 14.45, "band_gap_eV": 0.0, "magnetic_order": "antiferromagnetic", "net_spin_moment_μB_per_formula_unit": 0.0, "largest_atomic_spin_moment_μB": 2.44}, "structure": {"cell": {"a": 9.33, "b": 3.581, "c": 3.254, "beta": 109.85}, "sites": [["V", "2a", 0, 0, 0], ["Au", "4i", 0.3386, 0, 0.3377]], "relaxed_in": "PBE0", "starting_structure": "a measured one from the Crystallography Open Database", "before_relaxation": {"space_group": "Cmcm", "cell": {"a": 8.482, "b": 4.81, "c": 4.684}, "sites": [["V", "4c", 0, 0.22, 0.25], ["Au", "8g", 0.17, 0.72, 0.25]]}}, "measured": ["Measured at an unlisted temperature, in space group Cmcm: a = 8.482 Å, b = 4.810 Å and c = 4.684 Å (Zeitschrift für Metallkunde 53, 433, 1962; COD 1510476). The relaxed volume is 7.0% larger. The relaxed crystal has another symmetry than the measured one: its cell's shape differs by strains of up to 5.6%, and its atoms are displaced by up to 0.16 Å. The measured crystal has twice as many atoms in its primitive cell."], "notes_on_the_results": {"notes": ["Relaxed VAu₂: space group C2/m, which is within 0.1 Å of space group Immm, 3 atoms in the primitive cell, 17.05 Å³ per atom, 14.45 g/cm³", "The crystal began in space group Cmcm with 6 atoms in the primitive cell, and lost some of that symmetry.", "Neighbours: V has 10 Au (4 at 2.79, 4 at 2.81 and 2 at 2.97 Å) and 2 V at 3.25 Å. Au has 5 V (2 at 2.79, 2 at 2.81 and 1 at 2.97 Å) and 7 Au (5 at 2.83 to 2.88 and 2 at 3.25 Å).", "DFT ends in this structure both from the starting structure and from a learned potential's guess.", "Formation energy: −0.331 eV per atom, from bcc V (space group Im-3m) and fcc Au (space group Fm-3m).", "Magnetism: antiferromagnetic, with no net moment. Spins are opposed in all of the V–V pairs at 3.25 Å and in none at 3.58 Å. The moments within atomic spheres, whose radii are about 0.4 of each atom's shortest bond and so grow with it, are V ±2.44 μB. r²SCAN searched the magnetic orders from ten collinear starts, and its best with opposed spins was then relaxed in PBE0, as were parallel spins. In PBE0 it lies 118 meV per V below them, give or take 60 on these k-meshes. In r²SCAN itself, the best order with opposed spins lies 125 meV per V below parallel spins.", "r²SCAN had relaxed the crystal to 16.69 Å³ per atom.", "Band gap (PBE0): none, so it is a metal."]}, "run_times": {"this_calculation": ["r²SCAN single point, 12 runs: from 11 s (6 atoms, 192 k-points, spin-polarised) to 45 s (12 atoms, 150 k-points, spin-polarised, light settings) on 4 vCPUs, summing to 4.9 min.", "r²SCAN single point, 8 runs (spin-polarised): from 8 s (12 atoms, 160 k-points, light settings) to 60 s (12 atoms, 480 k-points) on 16 vCPUs, summing to 2.7 min.", "r²SCAN relaxation, 8 runs (spin-polarised): from 11 s (6 atoms, 448 k-points, 4 steps) to 92 s (12 atoms, 480 k-points, 5 steps) on 16 vCPUs, summing to 5.0 min.", "r²SCAN relaxation (6 atoms, 144 k-points, spin-polarised, 4 steps): 38 s on 4 vCPUs (Intel Xeon).", "PBE0 single point, 2 runs (12 atoms, 96 k-points, spin-polarised): 18 to 23 min each on 32 vCPUs.", "PBE0 single point, 2 runs (6 atoms, 192 k-points, spin-polarised): 3.4 to 5.7 min each on 16 vCPUs (Intel Xeon).", "PBE0 relaxation (12 atoms, 96 k-points, spin-polarised, 5 steps): 39 min on 32 vCPUs (AMD EPYC).", "PBE0 relaxation (6 atoms, 192 k-points, spin-polarised, 6 steps): 16 min on 16 vCPUs (AMD EPYC).", "Together these used 52 vCPU-hours."]}}